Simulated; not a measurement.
{"formula": "CaCu3Ge", "space_group": "Cmcm", "property": "electric field gradients and quadrupole couplings", "method": {"name": "r²SCAN", "program": "dft", "known_error": "In our tests on 74 crystals, 83 quadrupole couplings of various elements lay typically 10% from the measured ones, and within 25% four times in five, though small ones can be far off."}, "notes": ["The gradients are for atoms at rest. Vzz is the tensor's principal value of largest size. A coupling is the size of eQVzz/h, for the isotope's tabulated quadrupole moment Q (Stone, IAEA, INDC(NDS)-0833, 2021). A site's number counts its element's sites in the structure's order."], "caution": "Some of these results are doubtful; see the notes after them.", "structure": {"cell": {"a": 5.995, "b": 9.744, "c": 5.727}, "sites": [["Ca", "4c", 0, 0.2341, 0.25], ["Cu", "4c", 0, 0.8957, 0.25], ["Cu", "8e", 0.2839, 0, 0], ["Ge", "4c", 0, 0.6508, 0.25]], "relaxed_in": "r²SCAN", "starting_structure": "a calculated one from the Alexandria database"}, "values": {"sites": {"Ca": {"Vzz_1e21_V_per_m2": 0.75, "asymmetry": 0.63, "isotope": "43Ca", "quadrupole_coupling_size_MHz": 0.735, "highest_NQR_line_MHz": 0.151}, "Cu1": {"Vzz_1e21_V_per_m2": -0.77, "asymmetry": 0.15, "Vzz_axis": "along b (towards a neighbouring Ge)", "isotope": "63Cu", "quadrupole_coupling_size_MHz": 4.11, "highest_NQR_line_MHz": 2.06}, "Cu2": {"Vzz_1e21_V_per_m2": 2.3, "asymmetry": 0.01, "Vzz_axis": "at 86° to its shortest bond (to Ge)", "isotope": "63Cu", "quadrupole_coupling_size_MHz": 12.2, "highest_NQR_line_MHz": 6.12}, "Ge": {"Vzz_1e21_V_per_m2": -4.96, "asymmetry": 0.28, "isotope": "73Ge", "quadrupole_coupling_size_MHz": 23.5, "highest_NQR_line_MHz": 3.9}}}, "ground_state": {"method": "r²SCAN", "program": "dft", "energy_above_hull_meV_per_atom": 105, "magnetic_order": "none"}, "notes_on_the_results": {"notes": ["By Löwdin's projections, Cu1's d orbitals hold 9.77 electrons, and dxy + dx²−y² − (dxz + dyz)/2 − dz² is +0.05, with z along the axis of Vzz; Cu2's d orbitals hold 9.75 electrons, and dxy + dx²−y² − (dxz + dyz)/2 − dz² is −0.04, with z along the axis of Vzz. These counts move charge from anions to cations, so they compare only between sites with like neighbours, and to about 0.03 electron. A positive imbalance makes Vzz more positive, but uneven p orbitals, which aren't counted, often outweigh it.", "At Ca and Ge, a coarser mesh of k-points may change the gradient by up to a quarter, or by 0.04 × 10²¹ V/m² where it is small."]}, "run_times": {"this_property": ["r²SCAN single point with electric field gradients, 2 runs (10 atoms): 33 s (11×11×11 k-mesh) and 44 s (2,352 k-points) on 16 vCPUs (Intel Xeon).", "r²SCAN single point (10 atoms, 576 k-points): 56 s on 4 vCPUs (Intel Xeon).", "Together these used 24 vCPU-minutes."]}}